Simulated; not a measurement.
{"title": "Diffusion of Hf through TiN, by Ti vacancies", "series": ["Guests in TiN, on the Ti site", "Hf in conducting nitrides, on a metal's site"], "method": "Plane-wave PAW DFT in our DFT code, in a neutral periodic cell of the ideal crystal, of fixed size, at 0 K, with no zero-point energy or spin–orbit coupling. The learned potential PET-OMat-S 1.0 proposed starting structures, and gives none of the values. r²SCAN relaxed them with quicker settings: a 2×2×2 k-mesh, a smearing of 0.2 eV, coarser grids, larger cores for a host's late metals, and plane waves that fade out around 390 eV. r²SCAN's energies are single points at those structures, on a 6×6×6 mesh (interpolated from a coarser one) with that cutoff at 510 eV and a search for lower electronic and magnetic states, and are extrapolated from a smearing of 0.1 eV to none. PBEsol, RPBE and optB86b-vdW gave single points on the coarse mesh, with spin only where r²SCAN has moments and with those structures stretched to each one's own lattice, and take r²SCAN's correction for the mesh.", "search": "The potential found 3 forms and tried 16 paths between them. r²SCAN then made 4 relaxations, screened the saddles that could matter by single points, and made 2 climbing-image elastic bands, from bent starts. No saddle's vibrations were calculated. The search allows one vacancy, within 5.4 Å of the guest, and at most one host atom on a wrong site, so it leaves out clusters of vacancies. This is diffusion through the perfect lattice, while in a real film grain boundaries are often much faster.", "definitions": "The migration barrier is the highest saddle of the lowest path found on which the guest can travel without end, over the defect's lowest form. The pair has to travel as a whole, so the vacancy must also get round the guest, or leave it and come back. A binding energy is positive where the two attract. The activation energies are the highest saddle over the lone guest on its site, with and without the cost of making the vacancy, and hold at low temperature while few guests are paired. But where a vacancy costs less than the binding energy, most guests on these sites are paired in equilibrium, so the one with equilibrium vacancies counts from the pair, and equals the migration barrier. Clusters aren't allowed for. A guest that prefers another sort of site has to pay that difference too. A removed host atom goes to a reservoir at either of two limits. Each is where the host meets that pure element (hexagonal close-packed Ti; N₂ gas) or, if that comes first, where the other element's vacancies cost nothing. Each method has its own limits, which are named as in r²SCAN. These are outer bounds, which ignore antisites, the host's other compounds and any that the guest would form. A relaxation volume is by how much the defect would swell a free crystal, and directions are on the conventional cell's three axes.", "known_errors": "Against measurements, the main method's activation energies with equilibrium vacancies, taken at a pure element's chemical potential or midway between the two and not at these records' narrower limits, were 51% off on average (2.25 eV, and at worst 101% too high, for Mo in MoSi₂) for 10 cases in TiC, ZrC, NbC, NiAl, MoSi₂, TiSi₂, CoSi₂ and TiN, and 9 were too high. That misses our mark for the values. The other functionals erred alike. The cell's size and the search's limits explain a part. The rest, which wasn't tested, is probably that real samples are off stoichiometry, and diffuse by clusters of defects or along boundaries. So diffusion in a real film may be many decades faster. The barrier wasn't checked apart from the other terms. In tests, a final mesh 1.6 times as dense moved 9 barriers by 0.01 eV on average (0.4% of their size, and 0.03 eV at most), and 21 vacancies' formation energies by 0.03 eV on average (1.4% of their size, and 0.13 eV at most). Cells of twice the size moved 14 barriers by 0.09 eV on average (3.0% of their size, and 0.39 eV at most), and 12 vacancies' formation energies by 0.07 eV on average (2.3% of their size, and 0.29 eV at most). VASP in our DFT code's place moved 7 barriers by 0.01 eV on average (0.3% of their size, and 0.02 eV at most), and 4 vacancies' formation energies by 0.01 eV on average (0.3% of their size, and 0.02 eV at most). The search can miss a lower path or form. Of 53 routes that a test searched again, twice as hard and with other potentials, 4 ended with a saddle or a resting form over 0.1 eV lower, and 2 with one that much higher, by up to 23% of the barrier. Binding energies are less sure in proportion. The denser mesh moved 7 of them by 0.03 eV on average (9% of their size, and 0.06 eV at most), and the larger cells moved 10 by 0.04 eV (10%, and 0.14 eV at most).", "host": {"name": "TiN", "structure": "rock salt", "space_group": "Fm-3m (225)", "r²SCAN lattice constants, Å": [4.232, 4.232, 4.232], "r²SCAN bulk modulus, GPa": 296, "supercell": "128 sites, at least 11.97 Å from their images", "formation energy, eV per atom": {"r²SCAN": -1.95, "PBEsol": -1.93, "RPBE": -1.52, "optB86b-vdW": -1.94}, "r²SCAN mean Bader charges, e": {"Ti": 1.83, "N": -1.83}, "r²SCAN chemical potentials, in eV from the pure elements'": {"Ti-rich (where N vacancies cost nothing)": {"Ti": -0.89, "N": -3.01}, "N-rich (where Ti vacancies cost nothing)": {"Ti": -3.11, "N": -0.8}}}, "values": {"migration barrier, eV": {"r²SCAN": 4.73, "PBEsol": 4.78, "RPBE": 4.39, "optB86b-vdW": 4.65}, "vacancy's formation energy, eV": {"against pure Ti": {"r²SCAN": 3.11, "PBEsol": 3.63, "RPBE": 2.75, "optB86b-vdW": 3.46}, "Ti-rich (where N vacancies cost nothing)": {"r²SCAN": 2.22, "PBEsol": 2.54, "RPBE": 1.76, "optB86b-vdW": 2.52}, "N-rich (where Ti vacancies cost nothing)": {"r²SCAN": 0.0, "PBEsol": 0.0, "RPBE": 0.0, "optB86b-vdW": 0.0}}, "activation energy with equilibrium vacancies, eV": {"Ti-rich (where N vacancies cost nothing)": {"r²SCAN": 6.78, "PBEsol": 7.17, "RPBE": 6.0, "optB86b-vdW": 7.02}, "N-rich (where Ti vacancies cost nothing)": {"r²SCAN": 4.73, "PBEsol": 4.78, "RPBE": 4.39, "optB86b-vdW": 4.65}}, "binding energy of the lowest pair, eV": {"r²SCAN": 0.16, "PBEsol": 0.15, "RPBE": 0.15, "optB86b-vdW": 0.15}, "activation energy at a fixed concentration of vacancies, eV": {"r²SCAN": 4.57, "PBEsol": 4.63, "RPBE": 4.24, "optB86b-vdW": 4.5}, "r²SCAN binding energy of a pair 5.18 Å apart, partly with the quicker settings, eV": 0.05, "the path's highest hop that moves the guest": {"in which": "the guest moves 2.84 Å", "its top over the lowest pair, eV": {"r²SCAN": 4.73, "PBEsol": 4.78, "RPBE": 4.39, "optB86b-vdW": 4.65}}, "directions": "That barrier is for travel in all three dimensions.", "agreement": "r²SCAN, PBEsol, RPBE and optB86b-vdW put the migration barrier from 4.39 to 4.78 eV, a spread of 8% of r²SCAN's value."}, "rates": {"about": "Each is log₁₀ of a rate in s⁻¹, as ν exp(−E/kT) with that functional's energy. ν is 4 THz, the frequency in a sine-shaped well of the limiting hop's r²SCAN height, length and mass. That leaves out the entropy and the number of equivalent hops, which can add two or more decades, and an error of 0.1 eV is 0.75 decades at 400 °C.", "one pair's passages over the highest saddle": {"100 °C": {"r²SCAN": -51.3, "PBEsol": -52.0, "RPBE": -46.6, "optB86b-vdW": -50.2}, "400 °C": {"r²SCAN": -22.8, "PBEsol": -23.2, "RPBE": -20.2, "optB86b-vdW": -22.2}, "800 °C": {"r²SCAN": -9.6, "PBEsol": -9.9, "RPBE": -8.0, "optB86b-vdW": -9.2}}}, "the lowest form, in r²SCAN": {"form": "The guest is on a site of Ti, 0.08 Å from its centre. Empty site: Ti (2.9 Å from the guest).", "guest's nearest atoms' distances, Å": {"N": [2.12, 2.12, 2.16, 2.16, 2.2, 2.2]}, "guest's Bader charge, e": 2.21, "guest's Bader volume, Å³": 10.0, "guest's moment, μB": 0.0, "relaxation volume, Å³": 2.0, "atoms around the guest (x y z from it, Å)": "N 0.00 -0.13 2.12; N 0.00 2.12 -0.13; N 2.16 -0.05 -0.05; N -2.16 -0.05 -0.05; N 0.00 -2.20 -0.05; N 0.00 -0.05 -2.20; Ti -2.10 2.10 0.00; Ti -2.10 0.00 2.10; Ti 2.10 2.10 0.00; Ti 2.10 0.00 2.10; Ti 0.00 -2.23 2.09; Ti 0.00 2.09 -2.23; Ti -2.14 -2.19 -0.05; Ti -2.14 -0.05 -2.19; Ti 2.14 -2.19 -0.05; Ti 2.14 -0.05 -2.19; Ti 0.00 -2.19 -2.19"}, "the highest saddle, in r²SCAN": {"on a hop in which": "the guest moves 2.84 Å", "guest's nearest atoms' distances, Å": {"N": [1.95, 1.95, 2.27, 2.28]}, "guest's Bader charge, e": 2.21, "guest's Bader volume, Å³": 11.2, "guest's moment, μB": 0.0, "relaxation volume, Å³": 6.5, "atoms around the guest (x y z from it, Å)": "N 0.24 -1.37 1.37; N 0.24 1.37 -1.37; N -1.80 0.98 0.98; N -1.81 -0.98 -0.98; Ti -2.04 1.19 -1.19; Ti -2.04 -1.19 1.19; N 2.24 -1.01 -1.01; N 2.24 1.01 1.01; Ti 2.39 1.11 -1.11; Ti 2.39 -1.11 1.11; N 0.21 1.04 3.24; N 0.21 3.24 1.04; N 0.20 -3.24 -1.04; N 0.20 -1.04 -3.24; Ti 0.21 -1.04 3.27; Ti 0.21 3.27 -1.04; Ti 0.21 -3.28 1.04; Ti 0.21 1.04 -3.28"}, "path": {"about": "Energies here are r²SCAN's with the quicker settings, over form A, which is the lowest with the final ones. These hops can be repeated without end, and each round advances the guest by 1.5 Å along [1 0 -1] on average.", "forms": {"A": {"energy, eV": 0.0, "form": "The guest is on a site of Ti, 0.08 Å from its centre. Empty site: Ti (2.9 Å from the guest)."}}, "hops": [{"from": "A", "to": "A", "in which": "the guest moves 2.84 Å", "top, eV": 4.76}, {"from": "A", "to": "A", "in which": "an atom of Ti moves 2.91 Å", "top, eV": 3.88}]}, "run_times": ["r²SCAN relaxation of the perfect supercell, in our DFT code (128 atoms): 56 s on 16 vCPUs (AMD EPYC).", "r²SCAN single points at the full cutoff, on the fine mesh with a search for lower electronic states, and on the coarse mesh, in our DFT code, 2 runs (127 to 128 atoms): 344 to 407 s each on 32 vCPUs (AMD EPYC).", "single points in PBEsol, RPBE, optB86b-vdW, in our DFT code, 2 runs (127 to 128 atoms): 116 to 128 s each on 8 vCPUs (AMD EPYC).", "relaxations of a reference crystal or molecule in each functional, in our DFT code, 8 runs (2 atoms): 6 to 22 s each on 8 vCPUs (AMD EPYC).", "a search for forms and paths with the learned potential PET-OMat-S 1.0, which only proposes structures (127 atoms): 156 s on 8 vCPUs (Intel Xeon).", "a stretch of the search for the lowest path, which is many r²SCAN relaxations and elastic bands, in our DFT code (127 atoms): 40 s on one H100.", "r²SCAN single points at the full cutoff, on the fine mesh with a search for lower electronic states, and on the coarse mesh, in our DFT code, 3 runs (127 to 128 atoms): 36 to 46 s each on one H100.", "single points in PBEsol, RPBE, optB86b-vdW, in our DFT code, 2 runs (127 to 128 atoms): 12 to 15 s each on one H100.", "a search for single sites' forms with the learned potential PET-OMat-S 1.0, which only proposes structures, 2 runs (127 to 128 atoms): 56 to 436 s each on 4 vCPUs (AMD EPYC, Intel Xeon).", "r²SCAN relaxations of one site, in our DFT code, 2 runs (127 to 128 atoms): 64 to 85 s each on 8 vCPUs (AMD EPYC)."]}